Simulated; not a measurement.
{"formula": "CdO", "space_group": "Fm-3m", "property": "relaxed structure and ground state", "method": {"name": "rVV10", "program": "VASP 6.6.1", "in_general": "The crystal is relaxed with density functional theory in VASP, a plane-wave PAW code, using rVV10, a nonlocal van der Waals functional, with spin. DFT starts from a learned potential's guess (PET-MAD or PET-OMat) where that lies near the starting structure, and from the starting structure too where the guess goes far. A few collinear magnetic orders are tried wherever a moment survives, and the relaxation keeps the starting symmetry unless such an order lowers it. All this is at 0 K, for perfectly ordered crystals, without zero-point energy, spin–orbit coupling or a Hubbard U. VASP gives the energies, forces and stresses, and our own optimiser moves the atoms and the cell, with the stress corrected for the finite cutoff."}, "structure": {"cell": {"a": 4.783}, "sites": [["Cd", "4a", 0, 0, 0], ["O", "4b", 0.5, 0.5, 0.5]], "relaxed_in": "rVV10", "starting_structure": "a measured one from the Crystallography Open Database", "before_relaxation": {"space_group": "Fm-3m", "cell": {"a": 4.696}, "sites": [["Cd", "4a", 0, 0, 0], ["O", "4b", 0.5, 0.5, 0.5]]}}, "values": {"volume_Å3_per_atom": 13.68, "density_g_per_cm3": 7.8, "formation_energy_eV_per_atom": -1.2, "band_gap_eV": 0.0, "magnetic_order": "none"}, "measured": ["Measured at an unlisted temperature: a = 4.696 Å (Zhang, Physics and Chemistry of Minerals, 1999; COD 9006671). The relaxed volume is 5.7% larger."], "notes_on_the_results": {"notes": ["Relaxed CdO: space group Fm-3m, 2 atoms in the primitive cell, 13.68 Å³ per atom, 7.80 g/cm³", "Neighbours: Cd has 6 O at 2.39 Å [CdO₆ octahedron]. O has 6 Cd at 2.39 Å. The shortest Cd–Cd distance is 3.38 Å.", "Formation energy: −1.200 eV per atom, from hcp Cd (space group P6_3/mmc) and O₂ molecules.", "Magnetism: no moments. No lower state came from starting with parallel spins.", "Band gap (rVV10): none, as the valence and conduction bands overlap, by at least 0.56 eV. The density of states at the Fermi level, averaged over about 0.1 eV, is 0.06 per eV per atom."]}, "run_times": {"this_calculation": ["VASP, rVV10 single point, 3 runs (2 atoms, light settings): from 9 s (8×8×8 k-mesh) to 18 s (8×8×8 k-mesh, spin-polarised) on 16 vCPUs (AMD EPYC), summing to 38 s.", "The learned potential PET-OMat, finite-difference Hessian to precondition DFT's relaxation, 2 runs (2 atoms): 7 to 9 s each on 4 vCPUs (AMD EPYC).", "VASP, rVV10 relaxation, 2 runs (2 atoms, 3 steps): 36 s (16×16×16 k-mesh) and 90 s (12×12×12 k-mesh) on 16 vCPUs (AMD EPYC).", "VASP, rVV10 single point with band energies (2 atoms, 12×12×12 k-mesh, bands at 534 k-points): 24 s on 16 vCPUs (AMD EPYC).", "Together these used 51 vCPU-minutes."]}}